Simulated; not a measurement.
{"formula": "SrCo5As3", "space_group": "Cmcm", "property": "electric field gradients and quadrupole couplings", "method": {"name": "r²SCAN", "program": "dft", "known_error": "In our tests on 74 crystals, none a known magnet or with a U, 83 quadrupole couplings lay typically 10% from the measured ones, but small ones can be far off, and in four salts with nearly degenerate d orbitals Fe's Mössbauer splittings were mostly 1.6 to 3 times too large."}, "notes": ["The gradients are for atoms at rest. Vzz is the tensor's principal value of largest size. A coupling is the size of eQVzz/h, for the isotope's tabulated quadrupole moment Q (Stone, IAEA, INDC(NDS)-0833, 2021). A site's number counts its element's sites in the structure's order.", "The gradients are those of the magnetic state, whose order, uneven filling of the orbitals or slight distortion can give a site a gradient or an asymmetry that the structure's symmetry forbids. Where it makes a site's atoms differ, the largest is given. An NQR line leaves out the hyperfine field of that order, which would split it.", "The remaining notes are on the crystal's structure and ground state.", "r²SCAN puts the magnetic metals Cr, Fe and Co too low in energy beside many of their compounds, so one that has been made can seem unstable, most of all where that element is among its competing phases.", "r²SCAN can give a metal moments that are too large, or that the real one lacks, and can choose the wrong order."], "caution": "Some of these results are doubtful; see the notes after them.", "structure": {"cell": {"a": 3.828, "b": 12.138, "c": 11.668}, "sites": [["Sr", "4c", 0, 0.1693, 0.25], ["Co", "4a", 0, 0, 0], ["Co", "8f", 0, 0.1884, 0.561], ["Co", "8f", 0, 0.4519, 0.1477], ["As", "4c", 0, 0.8848, 0.25], ["As", "8f", 0, 0.3762, 0.5428]], "relaxed_in": "r²SCAN", "starting_structure": "a calculated one from the Alexandria database"}, "values": {"sites": {"Sr": {"Vzz_1e21_V_per_m2": 1.26, "asymmetry": 0.22, "isotope": "87Sr", "quadrupole_coupling_size_MHz": 9.32, "highest_NQR_line_MHz": 1.55}, "Co1": {"Vzz_1e21_V_per_m2": -3.75, "asymmetry": 0.86, "isotope": "59Co", "quadrupole_coupling_size_MHz": 38.1, "highest_NQR_line_MHz": 7.5}, "Co2": {"Vzz_1e21_V_per_m2": -1.85, "asymmetry": 0.33, "isotope": "59Co", "quadrupole_coupling_size_MHz": 18.7, "highest_NQR_line_MHz": 3.97}, "Co3": {"Vzz_1e21_V_per_m2": 1.8, "asymmetry": 0.22, "isotope": "59Co", "quadrupole_coupling_size_MHz": 18.3, "highest_NQR_line_MHz": 3.9}, "As1": {"Vzz_1e21_V_per_m2": -4.19, "asymmetry": 0.17, "Vzz_axis": "at 87° to its shortest bond (to Co)", "isotope": "75As", "quadrupole_coupling_size_MHz": 31.5, "highest_NQR_line_MHz": 15.8}, "As2": {"Vzz_1e21_V_per_m2": -3.5, "asymmetry": 0.63, "Vzz_axis": "at 19° to its shortest bond (to Co)", "isotope": "75As", "quadrupole_coupling_size_MHz": 26.3, "highest_NQR_line_MHz": 14.0}}}, "ground_state": {"method": "r²SCAN", "program": "dft", "energy_above_hull_meV_per_atom": 62, "magnetic_order": "antiferromagnetic"}, "notes_on_the_results": {"notes": ["By Löwdin's projections, As1's p orbital along the axis of Vzz holds 1.33 electrons, and the two across it 1.28 each on average; As2's p orbital along the axis of Vzz holds 1.31 electrons, and the two across it 1.30 each on average. These counts move charge from anions to cations, so they compare only between sites with like neighbours, and to about 0.03 electron. In our tests an imbalance of under 0.2 electron followed the gradient poorly.", "At Sr, Co1, Co2 and Co3, a coarser mesh of k-points may change the gradient by up to a quarter, or by 0.04 × 10²¹ V/m² where it is small.", "Where the asymmetry is near 1, Vzz's sign and axis say little.", "The remaining notes are on the crystal's structure and ground state.", "In its magnetic order, a distortion strains the crystal by up to 1.3% and shifts atoms by up to 0.05 Å, which is averaged out in the structure that is given."]}, "run_times": {"this_property": ["r²SCAN single point with electric field gradients, 2 runs (36 atoms, spin-polarised): 6.3 min (96 k-points) and 15 min (224 k-points) on 16 vCPUs (Intel Xeon).", "r²SCAN single point (36 atoms, 240 k-points, spin-polarised): 20 min on 16 vCPUs (Intel Xeon).", "Together these used 11 vCPU-hours."]}}